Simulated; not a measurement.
{"formula": "MgHgTe2", "space_group": "Pmn2_1", "property": "infrared spectrum", "method": {"name": "r²SCAN+rVV10, from the harmonic vibrations at Γ and the Born charges, with the response to a field in r²SCAN", "program": "dft", "known_error": "In our tests of r²SCAN on 200 measured infrared and Raman lines of 41 crystals, half of the frequencies were within 1.6% and nine in ten within 7%, soft ones worst, but no intensity was compared with a measurement."}, "notes": ["By symmetry, the optical modes are 4A2, seen in Raman spectra alone; and 7A1 + 3B1 + 7B2, seen in both Raman and infrared spectra.", "Only a few kinds of bond are examined in naming a mode's motion, so it may also stretch others.", "The lines are at their harmonic, transverse frequencies. Stability away from Γ wasn't calculated. Intensities are areas, averaged over directions and for a mole of the formula as it's written. A relative one has the largest as 100, and is null where symmetry forbids the line. Brackets give the direction of the field that is absorbed. Only the main shares of the kinetic energy are given.", "The values leave out spin–orbit coupling.", "The remaining notes are on the crystal's structure and ground state.", "Without spin–orbit coupling, a narrow gap in r²SCAN+rVV10 of a compound of Sb, Te, Hg or Tl can be too wide as well as too narrow.", "With spin–orbit coupling a gap in r²SCAN+rVV10 is usually too narrow, so it needn't be nearer the real one than the gap without."], "caution": "Some of these results are doubtful; see the notes after them.", "values": {"infrared_active_lines": 17, "strongest_line_cm-1": 244, "its_intensity_km_per_mol": 205, "total_intensity_km_per_mol": 832, "highest_polar_longitudinal_frequency_cm-1": 274, "lines": [{"frequency_cm-1": 19, "symmetry": "A2", "relative_intensity": null, "raman_active": true, "kinetic_energy": "Hg 77%, Te 23%"}, {"frequency_cm-1": 24, "symmetry": "A1 (∥ c)", "relative_intensity": 0, "raman_active": true, "kinetic_energy": "Hg 70%, Te 27%"}, {"frequency_cm-1": 30, "symmetry": "B1 (∥ a)", "relative_intensity": 2, "raman_active": true, "kinetic_energy": "Te 61%, Hg 28%"}, {"frequency_cm-1": 42, "symmetry": "B2 (∥ b)", "relative_intensity": 2, "raman_active": true, "kinetic_energy": "Hg 60%, Te 34%"}, {"frequency_cm-1": 46, "symmetry": "A2", "relative_intensity": null, "raman_active": true, "kinetic_energy": "Te 84%, Mg 16%"}, {"frequency_cm-1": 49, "symmetry": "A1 (∥ c)", "relative_intensity": 5, "raman_active": true, "kinetic_energy": "Te 62%, Hg 26%"}, {"frequency_cm-1": 85, "symmetry": "B2 (∥ b)", "relative_intensity": 7, "raman_active": true, "kinetic_energy": "Hg 49%, Te 47%"}, {"frequency_cm-1": 96, "symmetry": "A1 (∥ c)", "relative_intensity": 3, "raman_active": true, "kinetic_energy": "Te 75%, Hg 19%"}, {"frequency_cm-1": 114, "symmetry": "B1 (∥ a)", "relative_intensity": 42, "raman_active": true, "kinetic_energy": "Te 70%, Hg 30%", "motion": "stretches Hg–Te"}, {"frequency_cm-1": 118, "symmetry": "B2 (∥ b)", "relative_intensity": 23, "raman_active": true, "kinetic_energy": "Te 79%, Hg 21%", "motion": "stretches Hg–Te"}, {"frequency_cm-1": 123, "symmetry": "A1 (∥ c)", "relative_intensity": 9, "raman_active": true, "kinetic_energy": "Te 79%, Hg 21%", "motion": "stretches Hg–Te"}, {"frequency_cm-1": 124, "symmetry": "B2 (∥ b)", "relative_intensity": 0, "raman_active": true, "kinetic_energy": "Te 72%, Hg 25%", "motion": "stretches Hg–Te"}, {"frequency_cm-1": 128, "symmetry": "B2 (∥ b)", "relative_intensity": 2, "raman_active": true, "kinetic_energy": "Te 97%", "motion": "stretches Hg–Te"}, {"frequency_cm-1": 128, "symmetry": "A2", "relative_intensity": null, "raman_active": true, "kinetic_energy": "Te 77%, Hg 23%", "motion": "stretches Hg–Te"}, {"frequency_cm-1": 131, "symmetry": "A1 (∥ c)", "relative_intensity": 18, "raman_active": true, "kinetic_energy": "Te 77%, Hg 22%", "motion": "stretches Hg–Te"}, {"frequency_cm-1": 237, "symmetry": "A1 (∥ c)", "relative_intensity": 4, "raman_active": true, "kinetic_energy": "Mg 85%", "motion": "stretches Mg–Te"}, {"frequency_cm-1": 243, "symmetry": "A2", "relative_intensity": null, "raman_active": true, "kinetic_energy": "Mg 83%, Te 17%", "motion": "stretches Mg–Te"}, {"frequency_cm-1": 244, "symmetry": "B2 (∥ b)", "relative_intensity": 100, "raman_active": true, "kinetic_energy": "Mg 87%", "motion": "stretches Mg–Te"}, {"frequency_cm-1": 249, "symmetry": "B1 (∥ a)", "relative_intensity": 81, "raman_active": true, "kinetic_energy": "Mg 84%, Te 16%", "motion": "stretches Mg–Te"}, {"frequency_cm-1": 252, "symmetry": "A1 (∥ c)", "relative_intensity": 98, "raman_active": true, "kinetic_energy": "Mg 87%", "motion": "stretches Mg–Te"}, {"frequency_cm-1": 269, "symmetry": "B2 (∥ b)", "relative_intensity": 9, "raman_active": true, "kinetic_energy": "Mg 95%", "motion": "stretches Mg–Te"}]}, "structure": {"cell": {"a": 4.598, "b": 9.135, "c": 6.483}, "sites": [["Mg", "2a", 0, 0.1231, 0], ["Hg", "2a", 0, 0.6255, 0.0043], ["Te", "2a", 0, 0.3714, 0.2505], ["Te", "2a", 0, 0.8793, 0.2586]], "relaxed_in": "r²SCAN+rVV10", "starting_structure": "a calculated one from the Alexandria database"}, "ground_state": {"method": "r²SCAN+rVV10", "program": "dft", "energy_above_hull_meV_per_atom": 12, "magnetic_order": "none"}, "notes_on_the_results": {"notes": ["The second strongest line, at 252 cm⁻¹, is 98% as strong as the strongest, so a small error could make them change places.", "The Born charges, as means over directions and each element's atoms, are 1.98 for Mg, 2.64 for Hg and −2.31 for Te.", "The lowest vibration at Γ, at 19 cm⁻¹, is too near zero to tell whether the crystal would distort."]}, "run_times": {"this_property": ["r²SCAN+rVV10 finite-difference Γ-point phonons with their ground state (8 atoms, 90 k-points): 81 s on 16 vCPUs (AMD EPYC).", "r²SCAN DFPT permittivity and Born charges with their ground state (8 atoms, 90 k-points, further k-points of its own for the field's response): 69 s on 16 vCPUs (AMD EPYC).", "Together these used 40 vCPU-minutes."]}}